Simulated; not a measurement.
{"formula": "MoCrSi4", "space_group": "P4/mmm", "property": "orbital make-up of the electronic states", "method": {"name": "r²SCAN, with Löwdin's projections of the states", "program": "our DFT code", "known_error": "In our tests on 61 crystals, our DFT code and VASP agreed within 0.05 eV on a centre and 1 point on a share nine times in ten, but another choice of orbitals often changes a share by 10 to 60% of itself, and typically moves a centre by 0.1 eV, or by 0.3 for an early metal's d and 0.7 for a metal's p."}, "notes": ["Our DFT code projects the states on free atoms' orbitals, made orthogonal by Löwdin's method, and our own script averages over energy, so counts and shares are approximate.", "A shell's centre is the mean energy of the middle 80% of its filled states, over all its element's atoms, and its marks are the means around their 10% and 90% points. Its count includes its share of the bonds, so a formally empty shell has one too.", "Energies are from the Fermi level, and states are counted down to −17 eV. A shell may have gaps between its marks, so its centre is a mean and needn't be a level. Weight in a distant band can pull a mark far out, and the centre too.", "Densities of states are of both spins, and are converged to about 5%, except beside narrow peaks and in dips. Those at the Fermi level are averaged over about 0.1 eV, so beside a steep edge they take in its tail.", "The rest of the states lies in shells that aren't named, such as most elements' outer s, or in no orbital, as between the atoms. Most metals' empty p shells aren't projected on, so their neighbours' counts and shares take in part of that weight.", "The remaining notes are on the crystal's structure and ground state.", "r²SCAN puts the magnetic metals Cr, Fe and Co too low in energy beside many of their compounds, so one that has been made can seem unstable, most of all where that element is among its competing phases."], "structure": {"cell": {"a": 3.136, "c": 7.646}, "sites": [["Mo", "1a", 0, 0, 0], ["Cr", "1d", 0.5, 0.5, 0.5], ["Si", "2g", 0, 0, 0.3426], ["Si", "2h", 0.5, 0.5, 0.1721]], "relaxed_in": "r²SCAN", "starting_structure": "a calculated one from the Open Quantum Materials Database"}, "values": {"filled_shells": {"Mo 4d": {"electrons_per_atom": 5.7, "centre_eV": -3.18, "lower_mark_eV": -7.7, "upper_mark_eV": -1.1}, "Cr 3d": {"electrons_per_atom": 5.6, "centre_eV": -2.25, "lower_mark_eV": -6.0, "upper_mark_eV": -0.8}, "Si 3p": {"electrons_per_atom": 2.7, "centre_eV": -5.02, "lower_mark_eV": -10.4, "upper_mark_eV": -1.9}}, "states_at_the_fermi_level_per_eV_per_atom": 0.06, "mean_states_per_eV_per_atom_in_ranges_from_the_fermi_level": {"−1.5 to 0 eV": 0.32, "−0.3 to 0 eV": 0.062, "0 to 0.3 eV": 0.067, "0 to 1.5 eV": 0.34}, "shares_at_the_fermi_level_percent": {"Mo 4d": 33, "Cr 3d": 32, "Si 3p": 32, "the rest": 3}, "states_at_the_fermi_level_per_eV_per_atom_of_its_element": {"Mo 4d": 0.12, "Cr 3d": 0.12, "Si 3p": 0.029}}, "ground_state": {"method": "r²SCAN", "program": "our DFT code", "energy_above_hull_meV_per_atom": 21, "magnetic_order": "none"}, "notes_on_the_results": {"notes": ["Within 1.5 eV of the Fermi level the density of states, per eV and atom and averaged over about 0.1 eV, is highest (0.82) at +1.20 eV. Within 1.5 eV of the Fermi level it is lowest (0.060) at −0.05 eV."]}, "run_times": {"this_property": ["Our DFT code, r²SCAN single point with density of states (6 atoms, 605 k-points, 3,969-point k-mesh for the density of states): 15 s on 4 vCPUs (AMD EPYC)."]}}